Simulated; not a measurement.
{"formula": "MgHfRhZn", "space_group": "F-43m", "property": "plasma frequency and Fermi velocity", "method": {"name": "r²SCAN", "program": "The DFT code and BoltzTraP2 26.3.1", "known_error": "In our tests on 28 metals, its plasma frequencies missed the measured ones by 13% in the median and were mostly too high, most of all in the magnets Fe and FeSn, at 1.7 and 2.6 times the measured."}, "notes": ["BoltzTraP2 interpolated the bands from 120 irreducible k-points. The sums over the Fermi surface are at 300 K, without spin–orbit coupling. The plasma frequency is Drude's, unscreened. All electrons are taken to have one mean free path λ, which isn't calculated. Correlations that make electrons heavier are left out."], "structure": {"cell": {"a": 6.417}, "sites": [["Mg", "4a", 0, 0, 0], ["Hf", "4b", 0.5, 0.5, 0.5], ["Rh", "4c", 0.25, 0.25, 0.25], ["Zn", "4d", 0.75, 0.75, 0.75]], "relaxed_in": "r²SCAN", "starting_structure": "a calculated one from the Alexandria database"}, "values": {"plasma_frequency_eV": 5.04, "rms_fermi_velocity_1e5_m_per_s": 5.48, "resistivity_times_mean_free_path_1e-16_ohm_m2": 10.7}, "ground_state": {"method": "r²SCAN", "program": "dft", "energy_above_hull_meV_per_atom": 81, "magnetic_order": "none"}, "notes_on_the_results": {"notes": ["On their own k-mesh, these sums have 0.54 states per eV and atom at the Fermi level."]}, "run_times": {"this_property": ["r²SCAN single point with band energies, 3 runs (4 atoms, 9×9×9 k-mesh): from 8 s (bands at 47 k-points) to 15 s (bands at 320 k-points) on 4 vCPUs (AMD EPYC), summing to 34 s.", "BoltzTraP2, band interpolation and Boltzmann transport, 2 runs (4 atoms, 3 bands): 6 s (47 irreducible k-points) and 6 s (120 irreducible k-points) on 4 vCPUs (AMD EPYC).", "Together these used 3.1 vCPU-minutes."]}}